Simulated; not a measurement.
{"formula": "CaAg3Al3", "space_group": "P2_1/m", "property": "electric field gradients and quadrupole couplings", "method": {"name": "r²SCAN", "program": "dft", "known_error": "In our tests on 74 crystals, 83 quadrupole couplings of various elements lay typically 10% from the measured ones, and within 25% four times in five, though small ones can be far off."}, "notes": ["The gradients are for atoms at rest. Vzz is the tensor's principal value of largest size. A coupling is the size of eQVzz/h, for the isotope's tabulated quadrupole moment Q (Stone, IAEA, INDC(NDS)-0833, 2021). A site's number counts its element's sites in the structure's order."], "caution": "Some of these results are doubtful; see the notes after them.", "structure": {"cell": {"a": 6.344, "b": 4.467, "c": 9.548, "beta": 102.49}, "sites": [["Ca", "2e", 0.1259, 0.25, 0.2743], ["Ag", "2e", 0.0829, 0.25, 0.5897], ["Ag", "2e", 0.6292, 0.25, 0.4544], ["Ag", "2e", 0.7908, 0.25, 0.9492], ["Al", "2e", 0.195, 0.25, 0.8933], ["Al", "2e", 0.4926, 0.25, 0.7009], ["Al", "2e", 0.5405, 0.25, 0.139]], "relaxed_in": "r²SCAN", "starting_structure": "a calculated one from the Alexandria database"}, "values": {"sites": {"Ca": {"Vzz_1e21_V_per_m2": 0.96, "asymmetry": 0.89, "isotope": "43Ca", "quadrupole_coupling_size_MHz": 0.945, "highest_NQR_line_MHz": 0.185}, "Ag1": {"Vzz_1e21_V_per_m2": 6.04, "asymmetry": 0.87}, "Ag2": {"Vzz_1e21_V_per_m2": -1.35, "asymmetry": 0.67}, "Ag3": {"Vzz_1e21_V_per_m2": -4.69, "asymmetry": 0.1}, "Al1": {"Vzz_1e21_V_per_m2": 0.38, "asymmetry": 0.29, "Vzz_axis": "towards a neighbouring Ag", "isotope": "27Al", "quadrupole_coupling_size_MHz": 1.33, "highest_NQR_line_MHz": 0.393}, "Al2": {"Vzz_1e21_V_per_m2": 1.06, "asymmetry": 0.05, "Vzz_axis": "at 40° to its shortest bond (to Ag)", "isotope": "27Al", "quadrupole_coupling_size_MHz": 3.77, "highest_NQR_line_MHz": 1.13}, "Al3": {"Vzz_1e21_V_per_m2": -1.39, "asymmetry": 0.67, "Vzz_axis": "towards a neighbouring Ag", "isotope": "27Al", "quadrupole_coupling_size_MHz": 4.94, "highest_NQR_line_MHz": 1.38}}}, "ground_state": {"method": "r²SCAN", "program": "dft", "energy_above_hull_meV_per_atom": 85, "magnetic_order": "none"}, "notes_on_the_results": {"notes": ["At Al1, a coarser mesh of k-points changes the gradient by 9%.", "By Löwdin's projections, Al1's p orbital along the axis of Vzz holds 0.80 electrons, and the two across it 0.84 each on average; Al2's p orbital along the axis of Vzz holds 0.82 electrons, and the two across it 0.89 each on average; Al3's p orbital along the axis of Vzz holds 0.85 electrons, and the two across it 0.72 each on average. These counts move charge from anions to cations, so they compare only between sites with like neighbours, and to about 0.03 electron. In our tests an imbalance of under 0.2 electron followed the gradient poorly.", "At Ca, Ag1, Ag2 and Ag3, a coarser mesh of k-points may change the gradient by up to a quarter, or by 0.04 × 10²¹ V/m² where it is small.", "Where the asymmetry is near 1, Vzz's sign and axis say little."]}, "run_times": {"this_property": ["r²SCAN single point with electric field gradients, 2 runs (14 atoms): 19 s (336 k-points) and 35 s (700 k-points) on 16 vCPUs (Intel Xeon).", "r²SCAN single point (14 atoms, 336 k-points): 32 s on 16 vCPUs (Intel Xeon).", "Together these used 23 vCPU-minutes."]}}